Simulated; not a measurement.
{"formula": "ThCoGa", "space_group": "P-62m", "property": "surface energy and work function", "of": {"face": "(1 0 -1 0)", "termination": "Th, with Co at 0.52 Å beneath it as cut"}, "method": {"name": "r²SCAN on a slab", "program": "dft", "known_error": "In our r²SCAN tests, work functions were 0.2 eV too low on average and up to 0.7 (37 faces of 16 crystals), and five elements' mean surface energies within 21% of measurement; compounds' are untested."}, "notes": ["The slab has no spin, so any moment that Co would take up at the face is left out.", "The surface stress is rough: in our test on one face of a metal, it went from 0.8 to 1.9 N/m with the mesh and the thickness.", "The cut breaks 14.5 Th–Co (2.88 Å), 14.5 Th–Ga (3.15 Å), 14.5 Th–Th (3.61 Å) and 7.2 Co–Ga (2.76 Å) bonds per nm², for the two new faces together.", "The slab is bare and stoichiometric. A learned potential (PET-OMat) chose its cut and starting positions, from which r²SCAN relaxed it. A reconstruction may have been missed, and no other thickness was tried.", "The values leave out spin–orbit coupling.", "The remaining notes are on the crystal's structure and ground state.", "r²SCAN puts the magnetic metals Cr, Fe and Co too low in energy beside many of their compounds, so one that has been made can seem unstable, most of all where that element is among its competing phases."], "values": {"surface_energy_J_per_m2": 1.58, "work_function_eV": 2.92, "tensile_surface_stress_averaged_over_directions_N_per_m": 1.4, "outer_atoms_move_out_from_slab_middle_A": {"Th": -0.23}}, "structure": {"cell": {"a": 6.957, "c": 3.979}, "sites": [["Th", "3f", 0.4199, 0, 0], ["Co", "1a", 0, 0, 0], ["Co", "2d", "1/3", "2/3", 0.5], ["Ga", "3g", 0.7715, 0, 0.5]], "relaxed_in": "r²SCAN", "starting_structure": "a calculated one from the Open Quantum Materials Database", "slab": {"atoms": 27, "thickness_A": 18.1, "surface_cell": {"a": 3.98, "b": 6.96, "gamma": 90.0}}}, "ground_state": {"method": "r²SCAN", "program": "dft", "energy_above_hull_meV_per_atom": 25, "magnetic_order": "none"}, "notes_on_the_results": {"notes": ["The remaining notes are on the crystal's structure and ground state.", "The crystal lies 25 meV per atom above another structure of this formula, one built by analogy with a form of CeCoGa, in space group C2/m."]}, "run_times": {"this_property": ["The learned potential PET-OMat, first guess at the structure, which DFT may not use (9 atoms): 12 s on 4 vCPUs (Intel Xeon).", "The learned potential PET-OMat, screening and relaxations of candidate slabs, 3 runs (at most 112 atoms): from 19 s (1 face) to 4.5 min (11 faces) on 16 vCPUs, summing to 5.4 min.", "r²SCAN relaxation in a fixed cell, 3 runs (cell with vacuum): from 66 s (27 atoms, 36 k-points, 5 steps) to 2.9 min (36 atoms, 25 k-points, 6 steps) on 16 vCPUs (Intel Xeon), summing to 5.8 min.", "r²SCAN single point, 3 runs (cell with vacuum): from 34 s (27 atoms, 64 k-points) to 2.3 min (36 atoms, 49 k-points) on 16 vCPUs (Intel Xeon), summing to 4.9 min.", "r²SCAN single point, 3 runs (9 atoms): from 64 s (1,088 k-points) to 4.0 min (1,225 k-points) on 4 vCPUs (Intel Xeon), summing to 8.0 min.", "Together these used 4.8 vCPU-hours.", "These runs were for 3 cuts of its faces together."]}}